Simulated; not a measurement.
{"material": "amorphous Sb₁₃P₁₁Te₇₆", "family": "selector and phase-change alloys", "design": {"base": "Te", "second": "Sb", "second_percent": 13, "third": "P", "third_percent": 11, "fourth": null, "fourth_percent": 0}, "nominal_atomic_percent": {"P": 11.0, "Sb": 13.0, "Te": 76.0}, "method": "One cell of this glass, which learned potentials quenched from the melt and DFT then relaxed. One cell's values scatter about the glass's. The melts were cooled under a load, which was chosen to bring six trial glasses near their measured densities. So fast a quench leaves more disorder than a real glass has, and the composition may really crystallise or unmix. VASP then calculated the cells in r²SCAN+rVV10 at one k-point, without spin. A cell counts as relaxed if no force is over 0.15 eV/Å. A learned potential proposes how the ions follow a strain or a field, and directions in which it slides are pinned. That can leave one cell's modulus a fifth too high. The moduli are Voigt's averages, an upper bound. Neighbours are counted within 0.4 Å of the sum of their covalent radii but not across four-membered rings, and their means are over the atoms. The mean bond length averages each kind of bond's median. The formation energy is from the elements' crystals and molecules, whose runs had their own cutoff and k-meshes, with no correction. The electrons' responses are plain r²SCAN's. The spectrum is of independent electrons on a finer mesh, with the empty bands raised by HSE06's shift. Tauc's line is fitted where α is 100,000 to 400,000 per cm. The index is at 1550 nm, from that spectrum alone. The index leaves out the defects' absorption, below the Tauc gap or under 0.25 eV in r²SCAN. A nearly gapless cell's index can be a fifth from the others'.", "check_against_measurements": {"summary": "Against measurements on chalcogenide films and glasses, this method's mean error, and its root-mean-square error in a change, were: density 3% low and 4% (32 cases, and 1 with no value); Young's modulus 14% low and 20% (32 cases); index 7% high and 11% (18 cases); dielectric constant κ 4% high and 24% (8 cases, and 2 with no value); Tauc gap 22% low and 29% (27 cases). Over amorphous materials of all sorts, they were 1% high and 2% for 50 bond lengths, and 1% high and 13% for 53 coordination numbers. Between like materials the Tauc gap did no better than predicting no change. There were too few cases to judge dielectric constant κ. No formation energy or thermal conductivity was compared.", "properties": {"density": {"bar": "met", "least_change_taken_as_resolved": "10%"}, "Young's modulus": {"bar": "missed, with an error in a change of 20%, against a bar of 13% and 44% for predicting no change", "least_change_taken_as_resolved": "22%"}, "refractive index": {"bar": "missed, with an error in a change of 11%, against a bar of 3.5% and 22% for predicting no change", "least_change_taken_as_resolved": "13%"}, "mean bond length": {"bar": "missed, with an error in a change of 2.7% among films, against a bar of 2% and 22% for predicting no change", "least_change_taken_as_resolved": "4%"}, "mean coordination number": {"bar": "missed, with an error in a change of 13% (15% among films), against a bar of 10% and 69% for predicting no change", "least_change_taken_as_resolved": "17%"}}, "failed": {"Tauc gap, between like materials": "an error in a change of 29%, against a bar of 9% and 24% for predicting no change"}}, "atoms_in_the_cell": {"P": 11, "Sb": 13, "Te": 76}, "density_g_per_cm3": 5.555, "youngs_modulus_gpa": 18.117, "mean_coordination": 2.5, "mean_bond_length_angstrom": 2.782, "formation_energy_ev_per_atom": 0.094, "bulk_modulus_gpa": 16.271, "shear_modulus_gpa": 6.892, "failures": [], "structure_from_the_learned_potential": {"cubic_cell_side_angstrom": 14.874, "positions_angstrom": {"P": [[10.845, 12.275, 5.933], [7.119, 14.813, 4.874], [7.661, 11.736, 6.344], [10.375, 14.514, 6.026], [9.464, 11.96, 7.698], [9.045, 12.009, 4.554], [7.783, 1.989, 5.35], [7.02, 13.83, 6.86], [9.013, 14.212, 7.793], [5.899, 3.059, 4.881], [9.106, 14.213, 4.212]], "Sb": [[12.14, 7.856, 13.176], [4.127, 11.499, 6.595], [10.231, 5.659, 3.439], [14.515, 4.069, 11.472], [3.136, 12.034, 2.545], [2.066, 0.26, 12.89], [8.266, 9.197, 13.644], [9.27, 0.511, 13.167], [11.733, 2.58, 6.049], [2.68, 2.683, 7.878], [12.852, 13.756, 14.27], [6.677, 9.552, 2.551], [9.755, 9.307, 9.631]], "Te": [[3.0, 4.792, 4.967], [1.096, 4.901, 8.797], [6.868, 8.548, 9.176], [6.57, 11.271, 14.729], [3.784, 4.985, 0.66], [11.831, 8.928, 6.101], [2.209, 11.227, 13.7], [6.228, 5.835, 12.372], [7.377, 2.913, 11.123], [9.965, 6.077, 0.531], [11.921, 3.161, 2.976], [5.835, 8.617, 12.127], [3.655, 14.419, 6.146], [10.847, 11.993, 1.814], [14.755, 11.948, 7.039], [2.437, 3.288, 12.997], [11.793, 4.196, 10.193], [2.456, 11.736, 9.06], [5.731, 11.992, 3.805], [11.627, 14.581, 11.826], [14.065, 0.301, 6.127], [10.798, 0.627, 0.667], [13.33, 11.879, 3.654], [12.844, 3.395, 13.776], [4.329, 9.076, 1.015], [14.653, 1.179, 10.967], [4.049, 2.783, 10.546], [7.34, 6.99, 0.549], [4.552, 11.72, 11.121], [11.894, 10.657, 12.882], [9.834, 7.213, 11.651], [1.176, 0.409, 8.679], [6.93, 4.783, 3.27], [4.298, 1.288, 1.438], [10.637, 9.268, 1.235], [3.379, 6.923, 2.602], [12.926, 10.239, 10.107], [7.277, 5.544, 9.794], [8.515, 13.177, 0.514], [4.064, 13.842, 14.862], [1.878, 7.166, 5.826], [6.972, 12.687, 10.062], [0.147, 11.904, 1.376], [2.546, 8.649, 9.745], [5.79, 4.251, 7.096], [14.768, 6.312, 0.382], [0.748, 9.009, 12.376], [9.626, 8.591, 3.945], [0.468, 9.047, 1.364], [11.545, 1.791, 8.926], [13.853, 8.74, 3.738], [14.297, 9.208, 7.612], [7.658, 2.163, 7.901], [13.755, 7.183, 10.906], [13.058, 5.869, 3.097], [3.165, 5.963, 10.412], [6.462, 2.286, 14.768], [11.845, 6.348, 8.019], [5.792, 7.532, 4.585], [7.969, 7.949, 6.414], [9.083, 11.394, 11.468], [12.82, 12.873, 8.954], [2.248, 14.474, 3.761], [9.491, 3.363, 12.89], [4.02, 8.122, 7.359], [13.908, 4.439, 6.43], [2.203, 6.838, 13.711], [9.987, 4.885, 6.509], [2.053, 10.644, 4.934], [0.882, 2.603, 5.26], [0.313, 3.293, 0.478], [8.14, 2.518, 2.04], [0.264, 0.362, 0.463], [0.448, 12.753, 12.194], [12.919, 14.739, 3.552], [4.33, 0.03, 10.915]]}}, "structure_relaxed_by_dft": {"cubic_cell_side_angstrom": 15.145, "positions_angstrom": {"P": [[10.843, 12.391, 5.862], [7.415, 0.169, 5.138], [7.656, 12.33, 6.47], [10.773, 14.64, 6.102], [9.544, 12.152, 7.738], [8.938, 12.451, 4.59], [7.815, 2.286, 5.626], [7.429, 14.453, 7.155], [9.512, 14.417, 7.956], [5.954, 3.177, 4.78], [9.327, 14.628, 4.38]], "Sb": [[12.321, 7.816, 13.348], [4.661, 11.462, 6.033], [10.229, 6.143, 3.571], [15.058, 4.213, 11.697], [2.946, 12.32, 2.642], [2.321, 0.497, 13.529], [8.398, 9.326, 13.716], [9.649, 0.539, 13.472], [11.435, 2.771, 5.921], [2.66, 2.415, 7.924], [13.056, 14.111, 15.105], [6.967, 9.581, 2.507], [10.085, 9.354, 9.793]], "Te": [[2.467, 4.678, 4.446], [1.115, 4.66, 8.731], [6.953, 8.798, 9.184], [6.746, 11.423, 14.921], [3.808, 5.088, 0.561], [12.15, 8.934, 6.396], [2.37, 11.457, 13.892], [6.394, 5.91, 12.119], [8.513, 2.698, 10.698], [10.128, 6.391, 0.706], [11.435, 3.372, 3.164], [5.934, 8.627, 12.271], [3.68, 14.144, 6.49], [10.854, 12.435, 1.709], [15.009, 12.032, 7.187], [2.904, 4.178, 12.478], [12.192, 4.36, 10.451], [2.974, 11.95, 9.765], [5.75, 12.274, 3.552], [12.073, 14.411, 12.508], [14.394, 15.077, 6.565], [10.977, 0.773, 0.833], [13.303, 11.931, 3.681], [13.332, 3.666, 14.017], [4.53, 9.197, 1.047], [14.941, 1.351, 11.317], [4.353, 2.604, 10.46], [7.457, 7.24, 0.506], [4.834, 11.91, 11.863], [12.174, 10.637, 13.229], [10.02, 7.275, 11.723], [1.104, 0.314, 9.062], [6.918, 4.793, 3.081], [4.794, 1.182, 1.601], [10.778, 9.699, 1.165], [3.608, 6.965, 2.692], [13.085, 10.263, 10.334], [7.462, 5.951, 9.503], [8.481, 13.521, 0.4], [4.125, 14.12, 0.109], [1.736, 6.957, 5.79], [7.089, 12.155, 9.975], [15.098, 11.54, 1.423], [2.371, 9.259, 10.027], [5.809, 4.728, 6.837], [15.11, 6.927, 0.454], [0.861, 9.43, 12.52], [9.969, 9.134, 3.841], [1.084, 8.968, 2.058], [11.014, 2.037, 9.535], [13.964, 8.654, 4.193], [14.565, 9.267, 7.916], [6.594, 2.187, 7.851], [14.064, 7.378, 11.129], [13.064, 6.061, 3.324], [3.25, 5.976, 9.963], [6.631, 2.155, 14.82], [12.033, 6.361, 8.221], [5.99, 8.009, 4.797], [8.101, 8.855, 6.496], [9.338, 11.498, 11.557], [12.857, 12.846, 8.833], [2.643, 14.85, 4.003], [9.596, 3.427, 13.144], [3.764, 7.671, 7.556], [13.919, 4.069, 6.574], [2.358, 6.821, 14.08], [9.987, 5.064, 6.882], [2.13, 10.686, 4.898], [0.543, 2.289, 5.325], [0.012, 3.417, 0.92], [8.342, 2.786, 1.78], [0.402, 0.68, 0.806], [0.714, 13.428, 12.779], [13.37, 14.703, 3.865], [4.502, 15.133, 11.38]]}}, "run_times": ["melt and quench on a learned NEP in LAMMPS, and an anneal on PET-MAD-S 1.6, 6 runs (100 atoms): 860 to 1,432 s each on 4 vCPUs (AMD EPYC).", "r²SCAN+rVV10 relaxation in VASP, 6 runs (100 atoms): 1,136 to 4,174 s each on 16 vCPUs (AMD EPYC).", "a step, with no result, 4 runs: 126 to 144 s each on 16 vCPUs (AMD EPYC, Intel Xeon).", "r²SCAN+rVV10 elastic constants in VASP, 6 runs (100 atoms): 1,254 to 1,994 s each on 16 vCPUs (AMD EPYC, Intel Xeon).", "HSE06 levels in VASP, 4 runs (100 atoms): 228 to 272 s each on 16 vCPUs (AMD EPYC, Intel Xeon).", "r²SCAN optical spectrum in VASP, 4 runs (100 atoms): 625 to 1,184 s each on 16 vCPUs (AMD EPYC, Intel Xeon)."]}